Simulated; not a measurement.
{"pair": "Se–Sr", "atomic_numbers": [34, 38], "series": ["Short-range repulsion between Se and another atom", "Short-range repulsion between Sr and another atom"], "about": "The energy of two neutral atoms as they're pushed together, over that of the separate atoms in the same method. It sets how an ion scatters and slows in plasma etching, sputtering and implantation. Each value is that of the lowest electronic state found with the nuclei at rest. A real collision can be too fast to stay in that state, and can eject electrons, and in a solid the neighbours change the last few eV.", "method": "All-electron calculations in PySCF, spin-unrestricted, with scalar relativity (spin-free X2C), Gaussian nuclei, density fitting and no spin–orbit coupling. The basis is Dyall's uncontracted all-electron triple-zeta one, to which we added even-tempered diffuse functions, and d and f functions in its gaps. It has no counterpoise correction. Of the functionals, r²SCAN is the main one, and only ωB97M-V has a term for dispersion.", "search": "At each distance r²SCAN searched the spins and the numbers of filled σ, π, δ and φ orbitals, in the like double-zeta basis, with real orbitals and the symmetry C2v. It moved one electron at a time, tried the neighbouring distances' configurations and orbitals, and tried opposite spins on the two atoms. The other methods ranked up to twelve of its configurations within 2 eV of its lowest, in that basis. Its own lowest few and each of theirs were then run in the triple-zeta basis, where each method gives its lowest. They all start from r²SCAN's orbitals, so they can miss a state that it puts higher or lacks, as where Hartree–Fock would part the two spins further, or slide into another of the same symmetry. No solution's stability was tested, so one may be a saddle point, and too high. For each free atom, up to eight within 2 eV were run in every method. A d-block atom was also run from every high-spin filling of its s and d orbitals, and of their hybrids. Under about 100 eV, Hartree–Fock then made a like search of its own for the pair, and gives the lower of its two results. MP2 and CCSD(T) weren't run on that search's states.", "correlated_methods": "CCSD(T) is unrestricted MP2 in the triple-zeta basis, plus the difference between CCSD(T) and MP2 in the double-zeta one, without its highest empty orbitals. For the pair it's the lowest over the configurations that are lowest in r²SCAN, ωB97M-V or MP2. A run with an amplitude over 0.6 has broken down, and isn't counted, for the pair or for an atom. CCSD(T) also needs the same Hartree–Fock determinant in both bases. So under 100 eV it isn't given where a jump in the difference between their MP2 correlation energies suggests otherwise, as at about 0.2% of points. MP2 and CCSD(T) correlate the outer 26 of the 72 electrons, and are given only at distances where a gap still lies between those and the rest. In MP2 tests of four heavy pairs that freeze shallow shells, that raised the repulsion by up to 4% at 20 to 110 eV, and by up to 16% at a few eV.", "formulas": "ZBL, Kr–C and Molière aren't calculations of this pair. They're the general screened Coulomb formulas that simulators of sputtering and implantation use, with the last two on Firsov's screening length, as in SDTrimSP's manual (Mutzke et al., report IPP 2019-02).", "numerical_checks": "A sample of 89 pairs was searched again, about twice as widely. Atoms with open d shells are the hardest to search, and there is one such atom in 39 of those pairs, and two in 14. Of the sample's 1845 distances, the second search was over 0.05 eV lower at 5 (at worst by 0.08 eV, for Mg–La at 2.2 Å, or 4% of its energy of 2.11 eV), and the first at 4 (at worst by 0.12 eV, for Br–Zr at 2 Å, or 7.1% of its energy of -1.67 eV). At 24 test geometries of 12 pairs, a much finer grid, exact integrals on the same density, and dropping fewer nearly dependent functions each moved r²SCAN's repulsion by at most 0.004 eV, and at most 0.7%.", "lab_check": "This sort of pair hasn't been checked against measurements, which we have only for pairs of noble gases. Pairs of noble gases missed our check against 26 curves of 14 pairs, which were fitted to the scattering of fast beams between 1954 and 1974, and mostly come from one review (Leonas, Sov. Phys. Usp. 15, 266 (1973)). At the middles of those curves, from 0.4 to 78 eV, r²SCAN's closest approach is off by a mean 5.4% (the mark was 5%, the signed mean is +3.7% and the worst 13%), CCSD(T)'s by 5.4% and the ZBL formula's by 9.7%. In its changes between pairs, of a mean 0.61 Å, r²SCAN is off by 21% (the mark was a third), with the right sign in 219 of the 222 over 0.1 Å.", "doubts": ["Some of these results are doubtful; see the notes after them."], "free_atoms_in_r²SCAN": {"Se": {"spin": 2, "highest_filled_level_eV": -5.98}, "Sr": {"spin": 0, "highest_filled_level_eV": -3.58}}, "energies_eV": [{"distance_Å": 0.3, "r²SCAN": 8259.3, "LDA": 8239.2, "PBE0": 8254.4, "ωB97M-V": 8259.9, "Hartree–Fock": 8268.5, "ZBL": 8350.8, "Kr–C": 8160.8, "Molière": 8540.4}, {"distance_Å": 0.35, "r²SCAN": 5585.7, "LDA": 5568.3, "PBE0": 5583.7, "ωB97M-V": 5588.1, "Hartree–Fock": 5602.9, "MP2": 5592.6, "CCSD(T)": 5596.1, "ZBL": 5625.0, "Kr–C": 5510.4, "Molière": 6015.3}, {"distance_Å": 0.4, "r²SCAN": 3870.6, "LDA": 3856.4, "PBE0": 3868.1, "ωB97M-V": 3872.5, "Hartree–Fock": 3881.0, "MP2": 3877.9, "CCSD(T)": 3878.4, "ZBL": 3919.7, "Kr–C": 3839.4, "Molière": 4372.4}, {"distance_Å": 0.45, "r²SCAN": 2771.1, "LDA": 2759.3, "PBE0": 2769.1, "ωB97M-V": 2772.9, "Hartree–Fock": 2780.4, "MP2": 2776.3, "CCSD(T)": 2777.6, "ZBL": 2806.7, "Kr–C": 2743.6, "Molière": 3250.9}, {"distance_Å": 0.5, "r²SCAN": 2057.1, "LDA": 2047.2, "PBE0": 2055.7, "ωB97M-V": 2058.9, "Hartree–Fock": 2066.1, "MP2": 2062.1, "CCSD(T)": 2063.3, "ZBL": 2054.9, "Kr–C": 2002.0, "Molière": 2457.6}, {"distance_Å": 0.6, "r²SCAN": 1126.0, "LDA": 1119.3, "PBE0": 1125.4, "ωB97M-V": 1127.8, "Hartree–Fock": 1132.5, "MP2": 1128.6, "CCSD(T)": 1129.5, "ZBL": 1160.4, "Kr–C": 1121.3, "Molière": 1454.8}, {"distance_Å": 0.7, "r²SCAN": 639.5, "LDA": 634.7, "PBE0": 639.5, "ωB97M-V": 641.3, "Hartree–Fock": 645.0, "MP2": 640.9, "CCSD(T)": 641.9, "ZBL": 690.5, "Kr–C": 661.8, "Molière": 889.4}, {"distance_Å": 0.8, "r²SCAN": 391.5, "LDA": 387.7, "PBE0": 391.7, "ωB97M-V": 393.3, "Hartree–Fock": 396.9, "MP2": 392.6, "CCSD(T)": 393.7, "ZBL": 427.2, "Kr–C": 406.1, "Molière": 555.9}, {"distance_Å": 0.9, "r²SCAN": 253.2, "LDA": 249.9, "PBE0": 253.5, "ωB97M-V": 254.9, "Hartree–Fock": 258.8, "MP2": 254.3, "CCSD(T)": 255.4, "ZBL": 272.4, "Kr–C": 256.5, "Molière": 353.2}, {"distance_Å": 1.0, "r²SCAN": 168.6, "LDA": 165.7, "PBE0": 168.9, "ωB97M-V": 170.1, "Hartree–Fock": 174.2, "MP2": 169.7, "CCSD(T)": 170.8, "ZBL": 178.0, "Kr–C": 165.7, "Molière": 227.2}, {"distance_Å": 1.1, "r²SCAN": 113.3, "LDA": 110.8, "PBE0": 113.7, "ωB97M-V": 114.9, "Hartree–Fock": 118.3, "MP2": 114.4, "CCSD(T)": 115.3, "ZBL": 118.9, "Kr–C": 108.8, "Molière": 147.7}, {"distance_Å": 1.2, "r²SCAN": 76.19, "LDA": 74.11, "PBE0": 76.59, "ωB97M-V": 77.67, "Hartree–Fock": 80.85, "MP2": 77.2, "CCSD(T)": 77.96, "ZBL": 80.93, "Kr–C": 72.38, "Molière": 96.78}, {"distance_Å": 1.3, "r²SCAN": 51.57, "LDA": 49.4, "PBE0": 51.84, "ωB97M-V": 52.44, "Hartree–Fock": 55.84, "MP2": 51.97, "CCSD(T)": 52.68, "ZBL": 56.04, "Kr–C": 48.64, "Molière": 63.87}, {"distance_Å": 1.4, "r²SCAN": 35.17, "LDA": 33.08, "PBE0": 35.22, "ωB97M-V": 35.74, "Hartree–Fock": 38.9, "MP2": 35.58, "CCSD(T)": 36.04, "ZBL": 39.42, "Kr–C": 32.95, "Molière": 42.4}, {"distance_Å": 1.5, "r²SCAN": 23.67, "LDA": 22.21, "PBE0": 23.95, "ωB97M-V": 24.75, "Hartree–Fock": 27.13, "MP2": 24.4, "CCSD(T)": 24.99, "ZBL": 28.13, "Kr–C": 22.47, "Molière": 28.29}, {"distance_Å": 1.6, "r²SCAN": 15.73, "LDA": 14.47, "PBE0": 16.01, "ωB97M-V": 16.78, "Hartree–Fock": 18.98, "MP2": 16.46, "CCSD(T)": 17.0, "ZBL": 20.34, "Kr–C": 15.4, "Molière": 18.96}, {"distance_Å": 1.8, "r²SCAN": 5.568, "LDA": 4.562, "PBE0": 5.893, "ωB97M-V": 6.483, "Hartree–Fock": 8.938, "MP2": 6.223, "CCSD(T)": 6.798, "ZBL": 11.02, "Kr–C": 7.336, "Molière": 8.617}, {"distance_Å": 2.0, "r²SCAN": 0.164, "LDA": -0.617, "PBE0": 0.491, "ωB97M-V": 0.994, "Hartree–Fock": 3.21, "MP2": 0.817, "CCSD(T)": 1.272, "ZBL": 6.204, "Kr–C": 3.541, "Molière": 3.964}, {"distance_Å": 2.2, "r²SCAN": -2.427, "LDA": -3.041, "PBE0": -2.089, "ωB97M-V": -1.653, "Hartree–Fock": 0.251, "MP2": -1.783, "CCSD(T)": -1.432, "ZBL": 3.606, "Kr–C": 1.728, "Molière": 1.842}, {"distance_Å": 2.4, "r²SCAN": -3.452, "LDA": -3.953, "PBE0": -3.1, "ωB97M-V": -2.705, "Hartree–Fock": -1.017, "MP2": -2.819, "CCSD(T)": -2.552, "ZBL": 2.147, "Kr–C": 0.85, "Molière": 0.863}], "closest_approach": {"about": "The turning point of a head-on collision with that energy in the centre-of-mass frame, by interpolating each method's energies.", "values": [{"energy_eV": 1, "distance_Å": {"r²SCAN": 1.958, "LDA": 1.92, "PBE0": 1.973, "ωB97M-V": 2.0, "Hartree–Fock": 2.132, "MP2": 1.99, "CCSD(T)": 2.015, "ZBL": 2.708, "Kr–C": 2.354, "Molière": 2.361}, "formulas'_errors_in_%_of_r²SCAN's_distance": {"ZBL": 38.4, "Kr–C": 20.3, "Molière": 20.6}, "of_the_methods_but_Hartree–Fock": {"spread_in_%_of_r²SCAN's_distance": 4.8, "against_ZBL": "all stop the atoms closer together"}}, {"energy_eV": 3, "distance_Å": {"r²SCAN": 1.878, "LDA": 1.847, "PBE0": 1.89, "ωB97M-V": 1.91, "Hartree–Fock": 2.01, "MP2": 1.902, "CCSD(T)": 1.921, "ZBL": 2.27, "Kr–C": 2.046, "Molière": 2.072}, "formulas'_errors_in_%_of_r²SCAN's_distance": {"ZBL": 20.8, "Kr–C": 8.9, "Molière": 10.3}, "of_the_methods_but_Hartree–Fock": {"spread_in_%_of_r²SCAN's_distance": 3.9, "against_ZBL": "all stop the atoms closer together"}}, {"energy_eV": 10, "distance_Å": {"r²SCAN": 1.697, "LDA": 1.675, "PBE0": 1.703, "ωB97M-V": 1.717, "Hartree–Fock": 1.773, "MP2": 1.711, "CCSD(T)": 1.723, "ZBL": 1.833, "Kr–C": 1.716, "Molière": 1.762}, "formulas'_errors_in_%_of_r²SCAN's_distance": {"ZBL": 8.0, "Kr–C": 1.1, "Molière": 3.8}, "of_the_methods_but_Hartree–Fock": {"spread_in_%_of_r²SCAN's_distance": 2.8, "against_ZBL": "all stop the atoms closer together"}}, {"energy_eV": 30, "distance_Å": {"r²SCAN": 1.441, "LDA": 1.425, "PBE0": 1.442, "ωB97M-V": 1.448, "Hartree–Fock": 1.472, "MP2": 1.445, "CCSD(T)": 1.45, "ZBL": 1.481, "Kr–C": 1.424, "Molière": 1.485}, "formulas'_errors_in_%_of_r²SCAN's_distance": {"ZBL": 2.8, "Kr–C": -1.1, "Molière": 3.1}, "of_the_methods_but_Hartree–Fock": {"spread_in_%_of_r²SCAN's_distance": 1.8, "against_ZBL": "all stop the atoms closer together"}}, {"energy_eV": 100, "distance_Å": {"r²SCAN": 1.131, "LDA": 1.126, "PBE0": 1.132, "ωB97M-V": 1.135, "Hartree–Fock": 1.144, "MP2": 1.134, "CCSD(T)": 1.136, "ZBL": 1.144, "Kr–C": 1.12, "Molière": 1.192}, "formulas'_errors_in_%_of_r²SCAN's_distance": {"ZBL": 1.1, "Kr–C": -1.0, "Molière": 5.4}, "of_the_methods_but_Hartree–Fock": {"spread_in_%_of_r²SCAN's_distance": 1.0, "against_ZBL": "all stop the atoms closer together"}}, {"energy_eV": 300, "distance_Å": {"r²SCAN": 0.86, "LDA": 0.857, "PBE0": 0.86, "ωB97M-V": 0.861, "Hartree–Fock": 0.864, "MP2": 0.861, "CCSD(T)": 0.862, "ZBL": 0.878, "Kr–C": 0.865, "Molière": 0.937}, "formulas'_errors_in_%_of_r²SCAN's_distance": {"ZBL": 2.1, "Kr–C": 0.6, "Molière": 8.9}, "of_the_methods_but_Hartree–Fock": {"spread_in_%_of_r²SCAN's_distance": 0.5, "against_ZBL": "all stop the atoms closer together"}}, {"energy_eV": 1000, "distance_Å": {"r²SCAN": 0.62, "LDA": 0.619, "PBE0": 0.62, "ωB97M-V": 0.621, "Hartree–Fock": 0.621, "MP2": 0.621, "CCSD(T)": 0.621, "ZBL": 0.628, "Kr–C": 0.621, "Molière": 0.676}, "formulas'_errors_in_%_of_r²SCAN's_distance": {"ZBL": 1.2, "Kr–C": 0.1, "Molière": 8.9}, "of_the_methods_but_Hartree–Fock": {"spread_in_%_of_r²SCAN's_distance": 0.3, "against_ZBL": "all stop the atoms closer together"}}, {"energy_eV": 3000, "distance_Å": {"r²SCAN": 0.4376, "LDA": 0.437, "PBE0": 0.4375, "ωB97M-V": 0.4377, "Hartree–Fock": 0.4381, "MP2": 0.4379, "CCSD(T)": 0.4379, "ZBL": 0.4397, "Kr–C": 0.4364, "Molière": 0.4641}, "formulas'_errors_in_%_of_r²SCAN's_distance": {"ZBL": 0.5, "Kr–C": -0.3, "Molière": 6.1}, "of_the_methods_but_Hartree–Fock": {"spread_in_%_of_r²SCAN's_distance": 0.2, "against_ZBL": "all stop the atoms closer together"}}]}, "momentum_transfer_cross_section": {"about": "The classical scattering integral of 1 − cos θ over the impact area, at that energy in the centre-of-mass frame, by our own quadrature. A calculated curve counts only where it's positive, so the pair's attraction is left out. The nuclear stopping is the energy that the moving atom loses to one at rest, integrated over the impact area, and so is that area times half its loss in a head-on collision. It's for the elements' mean masses, and leaves out electronic stopping.", "values": [{"energy_eV": 100, "area_Å²": {"r²SCAN": 4.74, "LDA": 4.68, "PBE0": 4.75, "ωB97M-V": 4.77, "Hartree–Fock": 4.86, "MP2": 4.76, "CCSD(T)": 4.78, "ZBL": 4.81, "Kr–C": 4.58, "Molière": 5.11}, "formulas'_errors_in_%_of_r²SCAN's_area": {"ZBL": 1.4, "Kr–C": -3.5, "Molière": 7.7}, "nuclear_stopping": {"Se on Sr": {"energy_in_the_laboratory_eV": 190, "eV_Å²": {"r²SCAN": 450.0, "ZBL": 456.0}}, "Sr on Se": {"energy_in_the_laboratory_eV": 211, "eV_Å²": {"r²SCAN": 499.0, "ZBL": 506.0}}}}, {"energy_eV": 300, "area_Å²": {"r²SCAN": 2.84, "LDA": 2.82, "PBE0": 2.84, "ωB97M-V": 2.85, "Hartree–Fock": 2.88, "MP2": 2.85, "CCSD(T)": 2.86, "ZBL": 2.9, "Kr–C": 2.81, "Molière": 3.26}, "formulas'_errors_in_%_of_r²SCAN's_area": {"ZBL": 2.1, "Kr–C": -0.9, "Molière": 14.7}, "nuclear_stopping": {"Se on Sr": {"energy_in_the_laboratory_eV": 570, "eV_Å²": {"r²SCAN": 808.0, "ZBL": 825.0}}, "Sr on Se": {"energy_in_the_laboratory_eV": 633, "eV_Å²": {"r²SCAN": 897.0, "ZBL": 916.0}}}}, {"energy_eV": 1000, "area_Å²": {"r²SCAN": 1.49, "LDA": 1.48, "PBE0": 1.48, "ωB97M-V": 1.49, "Hartree–Fock": 1.49, "MP2": 1.49, "CCSD(T)": 1.49, "ZBL": 1.54, "Kr–C": 1.51, "Molière": 1.79}, "formulas'_errors_in_%_of_r²SCAN's_area": {"ZBL": 3.8, "Kr–C": 1.5, "Molière": 20.4}, "nuclear_stopping": {"Se on Sr": {"energy_in_the_laboratory_eV": 1901, "eV_Å²": {"r²SCAN": 1410.0, "ZBL": 1460.0}}, "Sr on Se": {"energy_in_the_laboratory_eV": 2110, "eV_Å²": {"r²SCAN": 1560.0, "ZBL": 1620.0}}}}, {"energy_eV": 3000, "area_Å²": {"r²SCAN": 0.784, "LDA": 0.782, "PBE0": 0.784, "ωB97M-V": 0.785, "Hartree–Fock": 0.786, "MP2": 0.785, "CCSD(T)": 0.785, "ZBL": 0.791, "Kr–C": 0.777, "Molière": 0.905}, "formulas'_errors_in_%_of_r²SCAN's_area": {"ZBL": 0.8, "Kr–C": -0.9, "Molière": 15.4}, "nuclear_stopping": {"Se on Sr": {"energy_in_the_laboratory_eV": 5704, "eV_Å²": {"r²SCAN": 2230.0, "ZBL": 2250.0}}, "Sr on Se": {"energy_in_the_laboratory_eV": 6329, "eV_Å²": {"r²SCAN": 2470.0, "ZBL": 2490.0}}}}]}, "electronic_states": {"about": "In r²SCAN. The screening is the energy as a share of the bare nuclei's repulsion. The spin is the excess of electrons with one spin over those with the other, or 2S. Where S² is well over S(S + 1), the determinant mixes several spin states, and its spin needn't be the true ground state's. Other methods' spins are given where their lowest configuration's differs. A dipole is positive if the second atom's end is. The next configuration's energy is over the lowest's, and is given only where one that was run lies within 1 eV. It has to differ in its numbers of σ, π, δ or φ electrons, or of doubly filled orbitals.", "values": [{"distance_Å": 0.3, "screening": 0.133, "electrons": "28 σ, 32 π, 12 δ", "spin": 0, "S²": 0.0, "highest_filled_level_eV": -4.91, "dipole_D": -0.4, "starts_tried": 6}, {"distance_Å": 0.35, "screening": 0.105, "electrons": "28 σ, 32 π, 12 δ", "spin": 0, "S²": 0.0, "highest_filled_level_eV": -3.92, "dipole_D": -3.18, "starts_tried": 10}, {"distance_Å": 0.4, "screening": 0.0832, "electrons": "28 σ, 32 π, 12 δ", "spin": 0, "S²": 0.5, "highest_filled_level_eV": -3.66, "dipole_D": 1.38, "next_configuration_eV": 0.97, "starts_tried": 11}, {"distance_Å": 0.45, "screening": 0.067, "electrons": "28 σ, 32 π, 12 δ", "spin": 0, "S²": 0.0, "highest_filled_level_eV": -4.48, "dipole_D": 1.65, "starts_tried": 12}, {"distance_Å": 0.5, "screening": 0.0553, "electrons": "28 σ, 32 π, 12 δ", "spin": 0, "S²": 0.0, "highest_filled_level_eV": -5.1, "dipole_D": 1.4, "starts_tried": 8}, {"distance_Å": 0.6, "screening": 0.0363, "electrons": "30 σ, 32 π, 10 δ", "spin": 2, "S²": 2.0, "highest_filled_level_eV": -4.27, "dipole_D": 2.18, "next_configuration_eV": 0.73, "starts_tried": 21}, {"distance_Å": 0.7, "screening": 0.0241, "electrons": "30 σ, 32 π, 10 δ", "spin": 2, "S²": 2.0, "highest_filled_level_eV": -4.03, "dipole_D": 2.3, "next_configuration_eV": 0.79, "starts_tried": 19}, {"distance_Å": 0.8, "screening": 0.0168, "electrons": "30 σ, 32 π, 10 δ", "spin": 2, "S²": 2.0, "highest_filled_level_eV": -3.42, "dipole_D": 2.44, "next_configuration_eV": 0.73, "starts_tried": 18}, {"distance_Å": 0.9, "screening": 0.0122, "electrons": "30 σ, 32 π, 10 δ", "spin": 2, "S²": 2.0, "highest_filled_level_eV": -2.8, "dipole_D": 2.49, "next_configuration_eV": 0.66, "starts_tried": 17}, {"distance_Å": 1.0, "screening": 0.00906, "electrons": "30 σ, 32 π, 10 δ", "spin": 2, "S²": 2.0, "highest_filled_level_eV": -2.22, "dipole_D": 2.48, "next_configuration_eV": 0.4, "starts_tried": 18}, {"distance_Å": 1.1, "screening": 0.0067, "electrons": "31 σ, 32 π, 9 δ", "spin": 2, "S²": 2.0, "highest_filled_level_eV": -3.0, "dipole_D": 0.34, "next_configuration_eV": 0.37, "starts_tried": 17}, {"distance_Å": 1.2, "screening": 0.00491, "electrons": "31 σ, 32 π, 9 δ", "spin": 2, "S²": 2.0, "highest_filled_level_eV": -2.96, "dipole_D": 0.71, "spin_in_other_methods": {"MP2": 0, "CCSD(T)": 0}, "next_configuration_eV": 0.82, "starts_tried": 16}, {"distance_Å": 1.3, "screening": 0.0036, "electrons": "31 σ, 32 π, 9 δ", "spin": 2, "S²": 2.0, "highest_filled_level_eV": -2.42, "dipole_D": 0.99, "spin_in_other_methods": {"LDA": 0, "PBE0": 0, "ωB97M-V": 0, "MP2": 0, "CCSD(T)": 0}, "next_configuration_eV": 0.22, "starts_tried": 16}, {"distance_Å": 1.4, "screening": 0.00265, "electrons": "32 σ, 32 π, 8 δ", "spin": 0, "S²": 0.05, "highest_filled_level_eV": -3.08, "dipole_D": -0.14, "next_configuration_eV": 0.11, "starts_tried": 12}, {"distance_Å": 1.5, "screening": 0.00191, "electrons": "32 σ, 32 π, 8 δ", "spin": 2, "S²": 2.0, "highest_filled_level_eV": -3.06, "dipole_D": -0.18, "starts_tried": 13}, {"distance_Å": 1.6, "screening": 0.00135, "electrons": "32 σ, 32 π, 8 δ", "spin": 2, "S²": 2.0, "highest_filled_level_eV": -3.12, "dipole_D": 0.95, "starts_tried": 13}, {"distance_Å": 1.8, "screening": 0.000539, "electrons": "32 σ, 32 π, 8 δ", "spin": 0, "S²": 0.0, "highest_filled_level_eV": -3.15, "dipole_D": 3.97, "next_configuration_eV": 0.75, "starts_tried": 12}, {"distance_Å": 2.0, "screening": 1.76e-05, "electrons": "32 σ, 32 π, 8 δ", "spin": 0, "S²": 0.0, "highest_filled_level_eV": -3.71, "dipole_D": 6.57, "starts_tried": 10}, {"distance_Å": 2.2, "screening": -0.000287, "electrons": "32 σ, 32 π, 8 δ", "spin": 0, "S²": 0.0, "highest_filled_level_eV": -4.07, "dipole_D": 8.48, "starts_tried": 10}, {"distance_Å": 2.4, "screening": -0.000445, "electrons": "32 σ, 32 π, 8 δ", "spin": 0, "S²": 0.0, "highest_filled_level_eV": -4.2, "dipole_D": 9.93, "starts_tried": 13}]}, "convergence_with_the_basis": [{"distance_Å": 0.45, "r²SCAN_eV": {"double_zeta": 2794.1, "triple_zeta": 2771.1, "quadruple_zeta": 2769.3}, "triple_over_quadruple_in_%": 0.1}, {"distance_Å": 0.9, "r²SCAN_eV": {"double_zeta": 254.5, "triple_zeta": 253.2, "quadruple_zeta": 252.4}, "triple_over_quadruple_in_%": 0.3}, {"distance_Å": 1.4, "r²SCAN_eV": {"double_zeta": 35.44, "triple_zeta": 35.17, "quadruple_zeta": 35.06}, "triple_over_quadruple_in_%": 0.3}, {"distance_Å": 1.8, "r²SCAN_eV": {"double_zeta": 5.628, "triple_zeta": 5.568, "quadruple_zeta": 5.538}, "triple_over_quadruple_in_%": 0.6}], "against_VASP": {"about": "How close VASP's PAW files can come. These are other runs than those above: r²SCAN without spin and with Fermi smearing of 0.3 eV, for the pair and its atoms, so that both codes treat spin and occupations alike. The values are free energies. VASP had its PBE-made files, a cubic box of 11 Å and the stated cutoff. Its error is against PySCF with all electrons, and includes those of its frozen cores, its overlapping spheres, its cutoff and its box, and that of PySCF's basis. The box's reached 3.5% in tests with Cs, at 3 eV. VASP's error is given as a percentage only where the all-electron repulsion is over 3 eV. A null is a run that didn't converge or finish, as VASP's may not where its spheres overlap far.", "values": [{"distance_Å": 1.0, "all_electrons_eV": 168.5, "VASP_eV": {"Se and Sr_sv at 400 eV": 132.8, "Se_sv_GW and Sr_sv_GW at 900 eV": 227.0}, "error_in_%": {"Se and Sr_sv at 400 eV": -21.2, "Se_sv_GW and Sr_sv_GW at 900 eV": 34.7}}, {"distance_Å": 1.1, "all_electrons_eV": 113.2, "VASP_eV": {"Se and Sr_sv at 400 eV": 93.7, "Se_sv_GW and Sr_sv_GW at 900 eV": 139.0}, "error_in_%": {"Se and Sr_sv at 400 eV": -17.2, "Se_sv_GW and Sr_sv_GW at 900 eV": 22.9}}, {"distance_Å": 1.2, "all_electrons_eV": 76.12, "VASP_eV": {"Se and Sr_sv at 400 eV": 66.47, "Se_sv_GW and Sr_sv_GW at 900 eV": 86.06}, "error_in_%": {"Se and Sr_sv at 400 eV": -12.7, "Se_sv_GW and Sr_sv_GW at 900 eV": 13.1}}, {"distance_Å": 1.3, "all_electrons_eV": 51.29, "VASP_eV": {"Se and Sr_sv at 400 eV": 47.22, "Se_sv_GW and Sr_sv_GW at 900 eV": 54.71}, "error_in_%": {"Se and Sr_sv at 400 eV": -7.9, "Se_sv_GW and Sr_sv_GW at 900 eV": 6.7}}, {"distance_Å": 1.4, "all_electrons_eV": 34.74, "VASP_eV": {"Se and Sr_sv at 400 eV": 33.45, "Se_sv_GW and Sr_sv_GW at 900 eV": 35.89}, "error_in_%": {"Se and Sr_sv at 400 eV": -3.7, "Se_sv_GW and Sr_sv_GW at 900 eV": 3.3}}, {"distance_Å": 1.5, "all_electrons_eV": 23.49, "VASP_eV": {"Se and Sr_sv at 400 eV": 23.41, "Se_sv_GW and Sr_sv_GW at 900 eV": 23.93}, "error_in_%": {"Se and Sr_sv at 400 eV": -0.3, "Se_sv_GW and Sr_sv_GW at 900 eV": 1.9}}, {"distance_Å": 1.6, "all_electrons_eV": 15.49, "VASP_eV": {"Se and Sr_sv at 400 eV": 15.84, "Se_sv_GW and Sr_sv_GW at 900 eV": 15.69}, "error_in_%": {"Se and Sr_sv at 400 eV": 2.3, "Se_sv_GW and Sr_sv_GW at 900 eV": 1.3}}, {"distance_Å": 1.8, "all_electrons_eV": 5.316, "VASP_eV": {"Se and Sr_sv at 400 eV": 5.654, "Se_sv_GW and Sr_sv_GW at 900 eV": 5.363}, "error_in_%": {"Se and Sr_sv at 400 eV": 6.4, "Se_sv_GW and Sr_sv_GW at 900 eV": 0.9}}, {"distance_Å": 2.0, "all_electrons_eV": -0.029, "VASP_eV": {"Se and Sr_sv at 400 eV": 0.138, "Se_sv_GW and Sr_sv_GW at 900 eV": -0.004}}, {"distance_Å": 2.2, "all_electrons_eV": -2.616, "VASP_eV": {"Se and Sr_sv at 400 eV": -2.531, "Se_sv_GW and Sr_sv_GW at 900 eV": -2.588}}]}, "notes_on_the_results": {"doubts": ["At 1.4 Å a coupled-cluster amplitude is over 0.25, so one determinant describes the pair poorly, and MP2 and CCSD(T) are less sure there."]}, "run_times": ["a free atom's levels in PySCF, in r²SCAN and then Hartree–Fock, to choose its frozen core, 2 runs (1 atoms): 3 to 7 s each on 16 vCPUs (AMD EPYC).", "all-electron runs of a free atom in PySCF: a search of its configurations in r²SCAN, and then LDA, PBE0, ωB97M-V, Hartree–Fock, MP2 and CCSD(T), 2 runs (1 atoms): 25 to 34 s each on 16 vCPUs (AMD EPYC).", "all-electron runs of the pair at each distance in PySCF: a search of its configurations in r²SCAN, and then LDA, PBE0, ωB97M-V, Hartree–Fock, MP2 and CCSD(T) (2 atoms): 3,682 s on 32 vCPUs (AMD EPYC).", "a search of the pair's configurations, in all-electron Hartree–Fock in PySCF (2 atoms): 2,741 s on 16 vCPUs (AMD EPYC).", "all-electron r²SCAN single points without spin in PySCF, of the pair and its atoms (2 atoms): 156 s on 16 vCPUs (Intel Xeon)."]}